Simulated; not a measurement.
{"formula": "Ba2HfO4", "space_group": "I4/mmm", "property": "surface energy and band edges", "of": {"face": "(0 0 1)", "termination": "O, with Ba at 0.11 Å beneath it as cut"}, "method": {"name": "r²SCAN on a slab, with HSE06 for the band edges that are marked so", "program": "dft", "known_error": "In our tests on ten faces, ionisation energies were on average 0.4 eV off in HSE06 and 0.8 in r²SCAN, and up to 1.1 and 1.7 too low (MgO), and seven faces' affinities 0.3 and 0.4 eV off on average, and up to 0.9 and 1.2; the surface energy is untested."}, "notes": ["The cut breaks 11.5 Ba–O (2.65 Å) bonds per nm², for the two new faces together.", "The slab is bare and stoichiometric. A learned potential (PET-OMat) chose its cut and starting positions, from which r²SCAN relaxed it, with its middle held. A reconstruction may have been missed.", "The values leave out spin–orbit coupling.", "The remaining notes are on the crystal's structure and ground state.", "The gap in r²SCAN is typically 20 to 30% too narrow, by our tests."], "values": {"surface_energy_J_per_m2": 0.59, "ionisation_energy_eV": 3.85, "electron_affinity_eV": 0.01, "ionisation_energy_hse06_eV": 4.51, "electron_affinity_hse06_eV": -0.34, "tensile_surface_stress_averaged_over_directions_N_per_m": 1.6, "outer_atoms_move_out_from_slab_middle_A": {"O": -0.03}}, "structure": {"cell": {"a": 4.166, "c": 13.482}, "sites": [["Ba", "4e", 0, 0, 0.3524], ["Hf", "2a", 0, 0, 0], ["O", "4c", 0, 0.5, 0], ["O", "4e", 0, 0, 0.1561]], "relaxed_in": "r²SCAN", "starting_structure": "a calculated one from the Materials Project", "slab": {"atoms": 21, "thickness_A": 20.2, "surface_cell": {"a": 4.17, "b": 4.17, "gamma": 90.0}}}, "ground_state": {"method": "r²SCAN", "program": "dft", "energy_above_hull_meV_per_atom": 0, "magnetic_order": "none"}, "run_times": {"this_property": ["The learned potential PET-OMat, first guess at the structure, which DFT may not use (7 atoms): 8 s on 4 vCPUs (AMD EPYC).", "The learned potential PET-OMat, screening and relaxations of candidate slabs, 2 runs (at most 128 atoms): 31 s (1 face) and 3.5 min (13 faces) on 16 vCPUs.", "r²SCAN relaxation in a fixed cell, 2 runs (16 k-points, cell with vacuum): 6 s (14 atoms, 4 steps) and 23 s (21 atoms, 3 steps) on 4 vCPUs.", "r²SCAN relaxation in a fixed cell, 2 runs (8 k-points, cell with vacuum): 20 s (35 atoms, 5 steps) and 33 s (56 atoms, 8 steps) on 16 vCPUs (AMD EPYC).", "r²SCAN single point, 7 runs: from 8 s (14 atoms, 9 k-points, cell with vacuum) to 44 s (35 atoms, 10 k-points, cell with vacuum) on 4 vCPUs, summing to 2.1 min.", "r²SCAN single point (56 atoms, 10 k-points, cell with vacuum): 19 s on 16 vCPUs (AMD EPYC).", "r²SCAN single point with band energies, 2 runs (cell with vacuum): 14 s (21 atoms, 25 k-points, bands at 23 k-points) and 57 s (56 atoms, 10 k-points, bands at 21 k-points) on 16 vCPUs (AMD EPYC).", "r²SCAN single point with band energies (7 atoms, 75 k-points, bands at 1 k-point): 6 s on 4 vCPUs (Intel Xeon).", "HSE06 single point with band energies (7 atoms, 75 k-points, bands at 6 k-points): 11 s on 16 vCPUs (AMD EPYC).", "HSE06 single point, 2 runs (cell with vacuum): 24 s (14 atoms, 9 k-points) and 4.6 min (35 atoms, 3 k-points) on 16 vCPUs (AMD EPYC).", "Together these used 3.3 vCPU-hours.", "These runs were for 2 cuts of its faces together."]}}